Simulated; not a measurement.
{"formula": "MnPdAsO6", "space_group": "C2/c", "property": "infrared spectrum", "method": {"name": "r²SCAN+U (U = 1.7 eV on Mn), from the harmonic vibrations at Γ and the Born charges, with those charges from Berry phases, and with the electronic permittivity in HSE06", "program": "dft", "known_error": "In our tests of r²SCAN on 200 measured infrared and Raman lines of 41 crystals, half of the frequencies were within 1.6% and nine in ten within 7%, soft ones worst, but no intensity was compared with a measurement; none of those tests was on a magnet."}, "notes": ["In our tests HSE06's electronic permittivity was 5% below the measured one in MnO, and 7 to 25% below PBEsol+U's in four oxides.", "By symmetry, the optical modes are 11Ag + 13Bg, seen in Raman spectra alone; and 13Au + 14Bu, seen in infrared spectra alone.", "Only a few kinds of bond are examined in naming a mode's motion, so it may also stretch others.", "The lines are at their harmonic, transverse frequencies. Stability away from Γ wasn't calculated. Intensities are areas, averaged over directions and for a mole of the formula as it's written. A relative one has the largest as 100, and is null where symmetry forbids the line. Brackets give the direction of the field that is absorbed. Only the main shares of the kinetic energy are given.", "The remaining notes are on the crystal's structure and ground state.", "In our tests on oxides, the gap in r²SCAN with a U missed measured ones by 0.5 eV on average, and was about as often too wide as too narrow.", "r²SCAN+U can choose the wrong magnetic order, or give one to a crystal that really has none.", "With a U, an order of the d orbitals can distort a crystal far more than it really does."], "caution": "Some of these results are doubtful; see the notes after them.", "structure": {"cell": {"a": 4.851, "b": 8.623, "c": 8.713, "beta": 92.65}, "sites": [["Mn", "4a", 0, 0, 0], ["Pd", "4e", 0, 0.3437, 0.25], ["As", "4e", 0, 0.6777, 0.25], ["O", "8f", 0.1606, 0.4809, 0.871], ["O", "8f", 0.165, 0.1705, 0.8709], ["O", "8f", 0.2004, 0.179, 0.3646]], "relaxed_in": "r²SCAN+U (U = 1.7 eV on Mn)", "starting_structure": "a calculated one from the Alexandria database"}, "values": {"infrared_active_lines": 27, "strongest_line_cm-1": 584, "its_intensity_km_per_mol": 1541, "total_intensity_km_per_mol": 7364, "highest_polar_longitudinal_frequency_cm-1": 726, "lines": [{"frequency_cm-1": 82, "symmetry": "Ag", "relative_intensity": null, "raman_active": true, "kinetic_energy": "Pd 45%, O 33%, As 22%"}, {"frequency_cm-1": 109, "symmetry": "Bg", "relative_intensity": null, "raman_active": true, "kinetic_energy": "Pd 42%, O 30%, As 28%"}, {"frequency_cm-1": 165, "symmetry": "Bg", "relative_intensity": null, "raman_active": true, "kinetic_energy": "Pd 66%, O 22%"}, {"frequency_cm-1": 180, "symmetry": "Bu (⊥ b)", "relative_intensity": 9, "raman_active": false, "kinetic_energy": "Mn 85%"}, {"frequency_cm-1": 197, "symmetry": "Au (∥ b)", "relative_intensity": 0, "raman_active": false, "kinetic_energy": "Mn 85%"}, {"frequency_cm-1": 201, "symmetry": "Bu (⊥ b)", "relative_intensity": 15, "raman_active": false, "kinetic_energy": "As 31%, Pd 29%, Mn 28%"}, {"frequency_cm-1": 211, "symmetry": "Bg", "relative_intensity": null, "raman_active": true, "kinetic_energy": "As 72%, Pd 18%"}, {"frequency_cm-1": 227, "symmetry": "Au (∥ b)", "relative_intensity": 7, "raman_active": false, "kinetic_energy": "Mn 66%, O 25%"}, {"frequency_cm-1": 235, "symmetry": "Bu (⊥ b)", "relative_intensity": 9, "raman_active": false, "kinetic_energy": "O 35%, Mn 35%, As 19%"}, {"frequency_cm-1": 246, "symmetry": "Bu (⊥ b)", "relative_intensity": 3, "raman_active": false, "kinetic_energy": "O 79%"}, {"frequency_cm-1": 272, "symmetry": "Au (∥ b)", "relative_intensity": 2, "raman_active": false, "kinetic_energy": "O 62%, Mn 18%"}, {"frequency_cm-1": 280, "symmetry": "Bu (⊥ b)", "relative_intensity": 7, "raman_active": false, "kinetic_energy": "Mn 49%, O 40%"}, {"frequency_cm-1": 292, "symmetry": "Au (∥ b)", "relative_intensity": 0, "raman_active": false, "kinetic_energy": "Mn 91%"}, {"frequency_cm-1": 301, "symmetry": "Bg", "relative_intensity": null, "raman_active": true, "kinetic_energy": "O 87%"}, {"frequency_cm-1": 305, "symmetry": "Ag", "relative_intensity": null, "raman_active": true, "kinetic_energy": "O 71%, As 18%"}, {"frequency_cm-1": 319, "symmetry": "Bg", "relative_intensity": null, "raman_active": true, "kinetic_energy": "O 97%"}, {"frequency_cm-1": 322, "symmetry": "Bu (⊥ b)", "relative_intensity": 13, "raman_active": false, "kinetic_energy": "Mn 44%, O 32%"}, {"frequency_cm-1": 355, "symmetry": "Ag", "relative_intensity": null, "raman_active": true, "kinetic_energy": "As 55%, O 34%"}, {"frequency_cm-1": 356, "symmetry": "Au (∥ b)", "relative_intensity": 28, "raman_active": false, "kinetic_energy": "As 59%, O 19%"}, {"frequency_cm-1": 369, "symmetry": "Bu (⊥ b)", "relative_intensity": 10, "raman_active": false, "kinetic_energy": "As 50%, Pd 34%"}, {"frequency_cm-1": 373, "symmetry": "Bg", "relative_intensity": null, "raman_active": true, "kinetic_energy": "As 51%, Pd 29%, O 20%"}, {"frequency_cm-1": 377, "symmetry": "Bu (⊥ b)", "relative_intensity": 15, "raman_active": false, "kinetic_energy": "O 88%"}, {"frequency_cm-1": 389, "symmetry": "Au (∥ b)", "relative_intensity": 6, "raman_active": false, "kinetic_energy": "O 86%"}, {"frequency_cm-1": 404, "symmetry": "Bg", "relative_intensity": null, "raman_active": true, "kinetic_energy": "O 90%"}, {"frequency_cm-1": 408, "symmetry": "Au (∥ b)", "relative_intensity": 0, "raman_active": false, "kinetic_energy": "O 99%"}, {"frequency_cm-1": 421, "symmetry": "Ag", "relative_intensity": null, "raman_active": true, "kinetic_energy": "O 85%"}, {"frequency_cm-1": 440, "symmetry": "Ag", "relative_intensity": null, "raman_active": true, "kinetic_energy": "O 99%"}, {"frequency_cm-1": 490, "symmetry": "Bg", "relative_intensity": null, "raman_active": true, "kinetic_energy": "O 97%", "motion": "stretches As–O"}, {"frequency_cm-1": 513, "symmetry": "Bu (⊥ b)", "relative_intensity": 42, "raman_active": false, "kinetic_energy": "O 93%", "motion": "stretches As–O"}, {"frequency_cm-1": 518, "symmetry": "Ag", "relative_intensity": null, "raman_active": true, "kinetic_energy": "O 100%", "motion": "stretches As–O"}, {"frequency_cm-1": 538, "symmetry": "Au (∥ b)", "relative_intensity": 47, "raman_active": false, "kinetic_energy": "O 85%", "motion": "stretches As–O"}, {"frequency_cm-1": 544, "symmetry": "Ag", "relative_intensity": null, "raman_active": true, "kinetic_energy": "O 85%"}, {"frequency_cm-1": 547, "symmetry": "Bu (⊥ b)", "relative_intensity": 85, "raman_active": false, "kinetic_energy": "O 84%", "motion": "stretches As–O"}, {"frequency_cm-1": 556, "symmetry": "Bg", "relative_intensity": null, "raman_active": true, "kinetic_energy": "O 94%", "motion": "stretches As–O"}, {"frequency_cm-1": 566, "symmetry": "Bg", "relative_intensity": null, "raman_active": true, "kinetic_energy": "O 85%"}, {"frequency_cm-1": 571, "symmetry": "Au (∥ b)", "relative_intensity": 53, "raman_active": false, "kinetic_energy": "O 87%", "motion": "stretches As–O"}, {"frequency_cm-1": 584, "symmetry": "Bu (⊥ b)", "relative_intensity": 100, "raman_active": false, "kinetic_energy": "O 81%", "motion": "stretches As–O"}, {"frequency_cm-1": 597, "symmetry": "Ag", "relative_intensity": null, "raman_active": true, "kinetic_energy": "O 98%"}, {"frequency_cm-1": 603, "symmetry": "Bg", "relative_intensity": null, "raman_active": true, "kinetic_energy": "O 99%"}, {"frequency_cm-1": 603, "symmetry": "Ag", "relative_intensity": null, "raman_active": true, "kinetic_energy": "O 100%"}, {"frequency_cm-1": 608, "symmetry": "Au (∥ b)", "relative_intensity": 0, "raman_active": false, "kinetic_energy": "O 98%"}, {"frequency_cm-1": 614, "symmetry": "Bu (⊥ b)", "relative_intensity": 4, "raman_active": false, "kinetic_energy": "O 98%"}, {"frequency_cm-1": 619, "symmetry": "Au (∥ b)", "relative_intensity": 0, "raman_active": false, "kinetic_energy": "O 99%"}, {"frequency_cm-1": 621, "symmetry": "Bu (⊥ b)", "relative_intensity": 20, "raman_active": false, "kinetic_energy": "O 88%"}, {"frequency_cm-1": 641, "symmetry": "Ag", "relative_intensity": null, "raman_active": true, "kinetic_energy": "O 96%"}, {"frequency_cm-1": 653, "symmetry": "Bg", "relative_intensity": null, "raman_active": true, "kinetic_energy": "O 90%", "motion": "stretches As–O"}, {"frequency_cm-1": 668, "symmetry": "Au (∥ b)", "relative_intensity": 0, "raman_active": false, "kinetic_energy": "O 97%"}, {"frequency_cm-1": 674, "symmetry": "Bg", "relative_intensity": null, "raman_active": true, "kinetic_energy": "O 79%"}, {"frequency_cm-1": 684, "symmetry": "Bu (⊥ b)", "relative_intensity": 0, "raman_active": false, "kinetic_energy": "O 93%", "motion": "stretches As–O"}, {"frequency_cm-1": 685, "symmetry": "Ag", "relative_intensity": null, "raman_active": true, "kinetic_energy": "O 100%", "motion": "stretches As–O"}, {"frequency_cm-1": 691, "symmetry": "Au (∥ b)", "relative_intensity": 1, "raman_active": false, "kinetic_energy": "O 96%", "motion": "stretches As–O"}]}, "ground_state": {"method": "r²SCAN+U", "program": "dft", "energy_above_hull_meV_per_atom": 46, "magnetic_order": "ferromagnetic"}, "notes_on_the_results": {"notes": ["The second strongest line, at 547 cm⁻¹, is 85% as strong as the strongest, so a small error could make them change places.", "The Born charges, as means over directions and each element's atoms, are 4.09 for Mn, 2.76 for Pd, 4.95 for As and −1.97 for O. A line's dipole needn't follow from the mean Born charges, since their principal values run from 2.77 to 5.31 for Mn, from 2.10 to 3.20 for Pd, from 3.28 to 5.90 for As and from −3.39 to −0.73 for O.", "The remaining notes are on the crystal's structure and ground state.", "The crystal's relaxation began in space group P-31c with 18 atoms in the primitive cell, and didn't keep that symmetry."]}, "run_times": {"this_property": ["r²SCAN+U finite-difference Γ-point phonons with their ground state (18 atoms, 256 k-points, spin-polarised): 19 min on 16 vCPUs (Intel Xeon).", "r²SCAN+U single point with Berry-phase polarisation, 28 runs (18 atoms, 320 k-points, spin-polarised): 26 s to 1.7 min each on 16 vCPUs, summing to 28 min.", "HSE06 single point (18 atoms, 48 k-points, spin-polarised): 4.3 min on 16 vCPUs (Intel Xeon).", "HSE06 DFPT permittivity and Born charges with their ground state (18 atoms, 48 k-points, further k-points of its own for the field's response, spin-polarised): 12 min on 32 vCPUs (AMD EPYC).", "Together these used 20 vCPU-hours."]}}